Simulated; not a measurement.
{"formula": "Ba2VS4", "space_group": "P2_1/m", "property": "surface energy and band edges", "of": {"face": "(0 1 0)", "termination": "half a plane of S, with Ba2VS2 at 1.69 Å and 2 S at 3.36 Å beneath it as cut"}, "method": {"name": "r²SCAN+rVV10 on a slab, with HSE06 for the band edges that are marked so", "program": "dft", "known_error": "Magnets with a gap are untested, and on ten faces of other crystals ionisation energies were on average 0.8 eV too low in r²SCAN and 0.4 eV off in HSE06, and up to 1.7 and 1.1 too low."}, "notes": ["The slab was started in the crystal's magnetic order, and no other was tried at the face.", "The moments are sizes, for each element's outermost atoms, however deep those lie. Each is within a sphere whose radius is about 0.4 of its atom's shortest bond, so a change in that bond at the face changes the value by that alone.", "The cut leaves half of one plane on each side, and a face that ends in a whole plane can have very different values.", "The cut breaks 14.1 Ba–S (3.19 to 3.46 Å) bonds per nm², for the two new faces together.", "The slab's atoms weren't shaken in DFT, so any distortion that orders the orbitals at the face may have been missed. In our tests with a U on six faces whose ions have a choice of orbitals, shaking lowered two surface energies, by 12 and 23%.", "The slab is bare and stoichiometric. A learned potential (PET-OMat) chose its cut and starting positions, from which r²SCAN+rVV10 relaxed it, with its middle held. A reconstruction may have been missed.", "The remaining notes are on the crystal's structure and ground state.", "r²SCAN+rVV10 can choose the wrong magnetic order, or give one to a crystal that really has none."], "caution": "The crystal's structure or ground state is in some doubt; see the notes after the results.", "structure": {"cell": {"a": 6.695, "b": 6.661, "c": 8.994, "beta": 109.62}, "sites": [["Ba", "2e", 0.194, 0.25, 0.4167], ["Ba", "2e", 0.2929, 0.25, 0.9631], ["V", "2e", 0.704, 0.25, 0.7858], ["S", "2e", 0.858, 0.25, 0.0465], ["S", "2e", 0.9176, 0.25, 0.6438], ["S", "4f", 0.4866, 0.5044, 0.7211]], "relaxed_in": "r²SCAN+rVV10", "starting_structure": "a calculated one from the Alexandria database", "slab": {"atoms": 84, "thickness_A": 20.0, "surface_cell": {"a": 6.69, "b": 16.96, "gamma": 87.8}}}, "values": {"surface_energy_J_per_m2": 0.46, "ionisation_energy_eV": 4.33, "electron_affinity_eV": 4.11, "ionisation_energy_hse06_eV": 5.35, "electron_affinity_hse06_eV": 3.9, "gap_at_face_eV": 0.22, "tensile_surface_stress_averaged_over_directions_N_per_m": 0.2, "outer_atoms_move_out_from_slab_middle_A": {"S": -0.03}, "moment_within_spheres_of_topmost_atoms_μB": {"V": 0.81}, "their_moment_within_spheres_in_the_crystal_μB": {"V": 0.85}}, "ground_state": {"method": "r²SCAN+rVV10", "program": "dft", "energy_above_hull_meV_per_atom": 17, "magnetic_order": "ferromagnetic", "kind_of_order_is_decided_in_this_method": false}, "notes_on_the_results": {"notes": ["The remaining notes are on the crystal's structure and ground state.", "The magnetic order is undecided, since an order that lay near or below parallel spins in rougher runs has no final run on this structure.", "A distortion to a lower symmetry strains the crystal by up to 0.3% and shifts atoms by up to 0.02 Å, which is averaged out in the structure that is given.", "Calculated moments can open a gap as narrow as this crystal's in one that is really a metal, as r²SCAN's do in TaSe₂, though a real gap may also be wider."]}, "run_times": {"this_property": ["The learned potential PET-OMat, first guess at the structure, which DFT may not use (28 atoms): 11 s on 4 vCPUs (AMD EPYC).", "The learned potential PET-OMat, screening and relaxations of candidate slabs, 4 runs: from 48 s (at most 96 atoms, 1 face) to 6.2 min (at most 96 atoms, 12 faces) on 16 vCPUs, summing to 11 min.", "r²SCAN+rVV10 relaxation in a fixed cell, 7 runs (spin-polarised, cell with vacuum): from 95 s (56 atoms, 8 k-points, 5 steps) to 9.9 min (56 atoms, 8 k-points, 8 steps) on 16 vCPUs, summing to 30 min.", "r²SCAN+rVV10 single point, 12 runs (spin-polarised): from 31 s (56 atoms, 3 k-points, cell with vacuum) to 11 min (84 atoms, 45 k-points, cell with vacuum) on 16 vCPUs (AMD EPYC), summing to 31 min.", "r²SCAN+rVV10 single point with band energies, 4 runs (spin-polarised): from 11 s (14 atoms, 24 k-points, bands at 1 k-point) to 5.5 min (84 atoms, 10 k-points, bands at 17 k-points, cell with vacuum) on 16 vCPUs (AMD EPYC), summing to 10 min.", "HSE06 single point with band energies (14 atoms, 24 k-points, bands at 7 k-points, spin-polarised): 80 s on 16 vCPUs (Intel Xeon).", "HSE06 single point, 3 runs (56 atoms, spin-polarised, cell with vacuum): from 9.3 min (4 k-points) to 14 min (6 k-points) on 16 vCPUs, summing to 36 min.", "Together these used 32 vCPU-hours.", "These runs were for 3 cuts of its faces together."]}}